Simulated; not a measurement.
{"series": "Capture at the (-2/-3) level of defects on a site of C in diamond", "what_changes": "the atom that is put in", "about": "These values are gathered from the members' own records, and the series may have further members that aren't given here. A pair of members is compared in the methods that have both. The methods disagree on it if two put it in opposite orders, each by more than any stated margin, and it's otherwise too close to tell if one is within that margin. Signs are counted likewise. A percentage is null where the mean size is within the margin. Agreement between methods doesn't show that they're right.", "quantities": [{"quantity": "the level above the valence band, in eV", "methods_and_checks": ["DFT, in supercells of 120 to 224 sites, with the screened hybrid HSE06, r²SCAN with 1/ε∞ of exact exchange (DD-r²SCAN), the middle-range hybrid HISS and plain r²SCAN. Each has its own band edges and its own curves, along the line between the two charges' minima. A small v is a vacancy. HSE06's levels passed their lab check, missing 55 measured ones, mostly in Si, Ge and GaN, by 0.13 eV on average (10% of the gap), while HISS's and r²SCAN's failed it. HSE06's differences within a host missed by 0.14 eV, nearly their own mean size, its only three in oxides were about 0.4 eV too shallow, and no gate oxide or silicon nitride was checked."], "members": [{"member": "Li_C", "note": "Its own record has further notes.", "HSE06": 4.31, "DD-r²SCAN": 4.44, "HISS": 4.7, "r²SCAN": 3.83}, {"member": "Na_C", "note": "Its own record has further notes.", "HSE06": 4.8, "DD-r²SCAN": 5.0, "HISS": 5.28, "r²SCAN": 4.3}, {"member": "W_C", "note": "Its own record has further notes. It's outside the gap in r²SCAN.", "HSE06": 5.21, "DD-r²SCAN": 5.28, "HISS": 5.57, "r²SCAN": 4.68}], "agreement": {"margin": 0.03, "all methods": {"on_each_member's_sign": {"agree": 3, "disagree": 0}, "on_each_pair's_order": {"agree": 3, "disagree": 0}}, "DD-r²SCAN against HSE06": {"on_each_member's_sign": {"agree": 3, "disagree": 0}, "on_each_pair's_order": {"agree": 3, "disagree": 0}, "mean_difference": 0.133, "mean_absolute_difference_as_percent_of_the_mean_size": 2.8, "mean_absolute_difference_in_changes_between_members_as_percent_of_their_mean_size": 14.4}, "HISS against HSE06": {"on_each_member's_sign": {"agree": 3, "disagree": 0}, "on_each_pair's_order": {"agree": 3, "disagree": 0}, "mean_difference": 0.41, "mean_absolute_difference_as_percent_of_the_mean_size": 8.6, "mean_absolute_difference_in_changes_between_members_as_percent_of_their_mean_size": 13.3}, "r²SCAN against HSE06": {"on_each_member's_sign": {"agree": 3, "disagree": 0}, "on_each_pair's_order": {"agree": 3, "disagree": 0}, "mean_difference": -0.503, "mean_absolute_difference_as_percent_of_the_mean_size": 10.5, "mean_absolute_difference_in_changes_between_members_as_percent_of_their_mean_size": 5.6}}}, {"quantity": "the mean of the two charges' relaxation energies, in eV", "methods_and_checks": ["DFT, in supercells of 120 to 224 sites, with the screened hybrid HSE06, r²SCAN with 1/ε∞ of exact exchange (DD-r²SCAN), the middle-range hybrid HISS and plain r²SCAN. Each has its own band edges and its own curves, along the line between the two charges' minima. A small v is a vacancy. These missed their lab check: 20 in HSE06, mostly in GaN, were too large by 0.17 eV on average (53% of their mean), as an offset and not a factor, though changes within a host were good to 28%."], "members": [{"member": "Li_C", "note": "Its own record has further notes.", "HSE06": 0.22, "DD-r²SCAN": 0.2, "HISS": 0.19, "r²SCAN": 0.19}, {"member": "Na_C", "note": "Its own record has further notes. r²SCAN's rests on an extended curve.", "HSE06": 0.11, "DD-r²SCAN": 0.14, "HISS": 0.15}, {"member": "W_C", "note": "Its own record has further notes.", "HSE06": 0.45, "DD-r²SCAN": 0.44, "HISS": 0.38, "r²SCAN": 0.44}]}, {"quantity": "the classical barrier to capturing an electron, in eV, where the level is in the gap and the curves give one under 2.5", "methods_and_checks": ["DFT, in supercells of 120 to 224 sites, with the screened hybrid HSE06, r²SCAN with 1/ε∞ of exact exchange (DD-r²SCAN), the middle-range hybrid HISS and plain r²SCAN. Each has its own band edges and its own curves, along the line between the two charges' minima. A small v is a vacancy. These missed their lab check: half of 16 in HSE06 were 0.12 to 2.3 eV where the measured activation energy is under 0.09, so a high one doesn't show that the real capture is slow."], "members": [{"member": "Li_C", "note": "Its own record has further notes.", "r²SCAN": 0.06}, {"member": "Na_C", "note": "Its own record has further notes.", "r²SCAN": 0.0}, {"member": "W_C", "note": "Its own record has further notes.", "HSE06": 0.09, "DD-r²SCAN": 0.02, "HISS": 0.0}]}]}